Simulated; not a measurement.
{"formula": "Ba3Lu4O9", "space_group": "R32", "property": "pair of antisites", "of": {"defect": "Ba and Lu on each other's sites", "charge": 0}, "method": {"name": "r²SCAN supercell, relaxed in a fixed cell", "program": "dft", "known_error": "It wasn't checked against measurement; in seven tests a larger cell changed it by up to 0.34 eV, and may change it by more where the two atoms aren't neighbours or leave their sites."}, "notes": ["Only the neutral defect was calculated, though in a crystal with a gap a charged one may cost less.", "An element's sites are numbered in the order in which the structure lists them.", "The remaining notes are on the crystal's structure and ground state.", "The gap in r²SCAN is typically 20 to 30% too narrow, by our tests."], "structure": {"cell": {"a": 5.999, "c": 24.889}, "sites": [["Ba", "3a", 0, 0, 0], ["Ba", "6c", 0, 0, 0.4183], ["Lu", "6c", 0, 0, 0.157], ["Lu", "6c", 0, 0, 0.2819], ["O", "9d", 0.5498, 0, 0], ["O", "18f", 0.0121, 0.4611, 0.4436]], "relaxed_in": "r²SCAN", "starting_structure": "a calculated one from the Open Quantum Materials Database"}, "values": {"energy_to_exchange_two_nearby_atoms_eV": null}, "ground_state": {"method": "r²SCAN", "program": "dft", "energy_above_hull_meV_per_atom": 8, "magnetic_order": "none"}, "notes_on_the_results": {"notes": ["Its energy isn't settled. Of the 13 atoms over 5.1 Å away, it moves 3 by more than the 0.5 Å that is allowed. The largest such move is O's 0.72 Å, so the supercell may be too small for it, or the crystal unstable. The crystal itself has a lower form, into which the defect lets it relax. With both atoms back on their own sites, the supercell of 64 atoms relaxes to 8 meV per atom under the crystal, or 0.54 eV in all. There O has moved furthest, by 0.64 Å, and to within 0.1 Å the space group is R3. In a supercell of 64 atoms that repeats every 10.8 Å, the calculation gave 1.94 eV for the exchange of Ba2–Lu1 (3.90 Å). The swap is set against the supercell relaxed without it, which lies 0.54 eV under the undistorted crystal. A lone swap's energy in this crystal may be very different, so nothing here counts as a value. A learned potential (PET-OMat) gave DFT its first guess.", "The remaining notes are on the crystal's structure and ground state.", "The crystal lies 8 meV per atom above another structure of this formula, one from the Materials Project in space group R3."]}, "run_times": {"this_property": ["The learned potential PET-OMat, relaxations of a supercell with an antisite pair (64 atoms, 6 defect positions): 98 s on 16 vCPUs (AMD EPYC).", "r²SCAN relaxation in a fixed cell, 3 runs (64 atoms, 9 k-points): from 64 s (5 steps) to 76 s (7 steps) on 16 vCPUs (AMD EPYC), summing to 3.5 min.", "r²SCAN single point, 6 runs (64 atoms): from 58 s (9 k-points, spin-polarised) to 1.7 min (3×3×3 k-mesh) on 16 vCPUs (AMD EPYC), summing to 7.5 min.", "r²SCAN single point, 2 runs (16 atoms): 13 s (36 k-points) and 20 s (108 k-points) on 4 vCPUs (AMD EPYC).", "Together these used 3.4 vCPU-hours.", "Its runs, timed or not, include those on the perfect crystal."]}}